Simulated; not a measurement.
{"formula": "Rb2PaU2Se6", "space_group": "C2/m", "property": "magnetic ground state among collinear orders", "method": {"name": "r²SCAN+rVV10", "program": "dft", "known_error": "On compounds of Ce, Yb and the actinides in our tests, it told rightly whether a magnet has a net moment or is an antiferromagnet in 29 of 41, and gave moments to 30 of 43 that have no magnetic order. Its competing phases and elements may have used any of our builds. Put on one zero, their energies agreed within 0.13 meV per atom in nine of ten, but about one magnetic run in fifty ended in another state."}, "notes": ["The moments are spins alone, and a site's is that within a sphere whose radius is about 0.4 of its atom's shortest bond.", "A label such as Se1 counts that element's sites, in the structure's order.", "The values with spin–orbit coupling rest on a further run, with no atom moved and the spins started along c. All the others leave it out. A small change in an actinide's spin doesn't show that the coupling matters little.", "Few compounds of Pa have been made, so a missing competing phase is likelier than usual.", "A partly filled 5f shell has several states in r²SCAN, and a calculation can end in one that is up to 0.1 eV per atom above the lowest, with another gap and another ranking of the magnetic orders.", "The moments on protactinium and uranium are the spins alone, without the orbital moment, which opposes the spin and is usually as large or larger. The real moments on protactinium and uranium, and their order, may be quite different, or they may vanish.", "r²SCAN puts the filled 5f levels of protactinium and uranium too high and the empty ones too low, so the real gap may be much wider than r²SCAN's.", "The ground state's two gaps alone don't show whether spin–orbit coupling has inverted the bands.", "With spin–orbit coupling a gap in r²SCAN+rVV10 is usually too narrow, unless the bands are inverted, so it needn't be nearer the real one than the gap without."], "caution": "Some of these results are doubtful; see the notes after them.", "structure": {"cell": {"a": 7.336, "b": 12.661, "c": 8.455, "beta": 106.87}, "sites": [["Rb", "4g", 0, 0.1683, 0], ["Pa", "2c", 0, 0, 0.5], ["U", "4h", 0, 0.334, 0.5], ["Se", "4i", 0.2593, 0, 0.301], ["Se", "8j", 0.2301, 0.1637, 0.6986]], "relaxed_in": "r²SCAN+rVV10", "starting_structure": "a calculated one from the Alexandria database"}, "values": {"magnetic_order": "ferromagnetic", "kind_of_order_is_decided_in_this_method": false, "net_moment_μB_per_formula_unit": 7.0, "magnetisation_T": 0.22, "site_moments_μB": {"Pa": 1.09, "U": 2.59, "Se1": -0.04, "Se2": -0.04}, "with_spin_orbit": {"sizes_of_spin_moments_μB": {"Pa": 1.01, "U": 2.45}, "net_spin_moment_μB_per_formula_unit": 6.71}, "without_it_on_the_same_k_points": {"sizes_of_spin_moments_μB": {"Pa": 1.09, "U": 2.59}, "net_spin_moment_μB_per_formula_unit": 7.0}, "list_of_orders": [{"order": "parallel spins", "energy_meV_per_magnetic_atom": 0}, {"order": "spins opposed in none of the U–U pairs at 4.20 Å, none of the Pa–U pairs at 4.23 Å, none of the U–U pairs at 4.24 Å and all of the Pa–U pairs at 8.45 Å", "energy_meV_per_magnetic_atom": 0.0}, {"order": "spins opposed in none of the U–U pairs at 4.20 Å, 1/3 of the Pa–U pairs at 4.23 Å, half of the U–U pairs at 4.24 Å and all of the Pa–U pairs at 8.45 Å", "energy_meV_per_magnetic_atom": 11.4}, {"order": "spins opposed in all of the U–U pairs at 4.20 Å, 1/3 of the Pa–U pairs at 4.23 Å, half of the U–U pairs at 4.24 Å and half of the Pa–U pairs at 8.45 Å", "energy_meV_per_magnetic_atom": 15.5}]}, "ground_state": {"method": "r²SCAN+rVV10", "program": "dft", "energy_above_hull_meV_per_atom": 17}, "notes_on_the_results": {"notes": ["By their coarse meshes of k-points, the list's energies can be several meV off.", "The magnetic order is undecided, since the lowest states are too close to rank with confidence. One of them has opposed spins and no net moment, and the values are for another.", "This is the lowest state found from 14 collinear starts. The list's distances and energies, per Pa or U atom, are from rougher runs with fewer k-points, on the structure relaxed from parallel spins. With the full k-points, and relaxed only where that promised a gain, the best other state lies within 0.1 meV per Pa or U atom of it. The gap depends on the order: in r²SCAN+rVV10 and on the same k-points, another state, with opposed spins and no net moment, has a gap that is 0.07 eV wider. The list leaves out further states, from +23 up."]}}